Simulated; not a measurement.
{"formula": "MnNiPtAl", "space_group": "F-43m", "property": "orbital make-up of the electronic states", "method": {"name": "r²SCAN, with Löwdin's projections of the states", "program": "our DFT code", "known_error": "In our tests on 61 crystals, our DFT code and VASP agreed within 0.05 eV on a centre and 1 point on a share nine times in ten, but another choice of orbitals often changes a share by 10 to 60% of itself, and typically moves a centre by 0.1 eV, or by 0.3 for an early metal's d and 0.7 for a metal's p."}, "notes": ["Our DFT code projects the states on free atoms' orbitals, made orthogonal by Löwdin's method, and our own script averages over energy, so counts and shares are approximate.", "A shell's centre is the mean energy of the middle 80% of its filled states, over all its element's atoms, and its marks are the means around their 10% and 90% points. Its count includes its share of the bonds, so a formally empty shell has one too.", "Energies are from the Fermi level, and states are counted down to −12 eV, or −17 for Al 3p. A shell may have gaps between its marks, so its centre is a mean and needn't be a level. Weight in a distant band can pull a mark far out, and the centre too.", "Densities of states are of both spins, and are converged to about 5%, except beside narrow peaks and in dips. Those at the Fermi level are averaged over about 0.1 eV, so beside a steep edge they take in its tail.", "The rest of the states lies in shells that aren't named, such as most elements' outer s, or in no orbital, as between the atoms. Most metals' empty p shells aren't projected on, so their neighbours' counts and shares take in part of that weight.", "These states are calculated without spin–orbit coupling, which would split Pt 5d.", "The remaining notes are on the crystal's structure and ground state.", "r²SCAN can give a metal moments that are too large, or that the real one lacks, and can choose the wrong order."], "caution": "The crystal's structure or ground state is in some doubt; see the notes after the results.", "values": {"filled_shells": {"Mn 3d": {"electrons_per_atom": 5.6, "centre_eV": -3.17, "lower_mark_eV": -5.4, "upper_mark_eV": -1.5}, "Ni 3d": {"electrons_per_atom": 8.9, "centre_eV": -2.19, "lower_mark_eV": -3.9, "upper_mark_eV": -1.1}, "Pt 5d": {"electrons_per_atom": 9.1, "centre_eV": -4.47, "lower_mark_eV": -6.1, "upper_mark_eV": -2.0}, "Al 3p": {"electrons_per_atom": 2.6, "centre_eV": -4.3, "lower_mark_eV": -7.4, "upper_mark_eV": -1.1}}, "states_at_the_fermi_level_per_eV_per_atom": 0.61, "mean_states_per_eV_per_atom_in_ranges_from_the_fermi_level": {"−1.5 to 0 eV": 0.43, "−0.3 to 0 eV": 0.65, "0 to 0.3 eV": 0.5, "0 to 1.5 eV": 0.43}, "shares_at_the_fermi_level_percent": {"Ni 3d": 45, "Pt 5d": 15, "Al 3p": 15, "Mn 3d": 11, "the rest": 14}, "states_at_the_fermi_level_per_eV_per_atom_of_its_element": {"Mn 3d": 0.26, "Ni 3d": 1.12, "Pt 5d": 0.37, "Al 3p": 0.37}}, "structure": {"cell": {"a": 5.993}, "sites": [["Mn", "4a", 0, 0, 0], ["Ni", "4c", 0.25, 0.25, 0.25], ["Pt", "4d", 0.75, 0.75, 0.75], ["Al", "4b", 0.5, 0.5, 0.5]], "relaxed_in": "r²SCAN", "starting_structure": "a calculated one from the Open Quantum Materials Database"}, "ground_state": {"method": "r²SCAN", "program": "our DFT code", "energy_above_hull_meV_per_atom": 28, "magnetic_order": "ferromagnetic"}, "notes_on_the_results": {"notes": ["Within 1.5 eV of the Fermi level the density of states, per eV and atom and averaged over about 0.1 eV, is highest (1.11) at the lower end of that range. Within 1.5 eV of the Fermi level it is lowest (0.24) at −0.60 eV.", "The remaining notes are on the crystal's structure and ground state.", "Another structure of this formula, one from Alexandria in space group I-4m2, lies 20 meV per atom below the crystal."]}, "run_times": {"this_property": ["Our DFT code, r²SCAN single point with density of states (4 atoms, 10×10×10 k-mesh, 19×19×19 k-mesh for the density of states, spin-polarised): 62 s on 4 vCPUs (Intel Xeon)."]}}